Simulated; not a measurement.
{"formula": "MnGa4", "space_group": "Im-3m", "property": "core-level shift in X-ray photoemission", "of": {"line": "Ga 2p", "reference": "gallium, in space group 64"}, "method": {"name": "r²SCAN without spin–orbit coupling, with a core electron lifted to the Fermi level on one atom in a supercell of 40 atoms, and the valence electrons relaxed (ΔSCF). Our own script subtracts the reference crystal's result", "program": "VASP 6.6.1", "known_error": "Our only tests on magnets were ten lines of Fe, Co, Ni, NiO, Co₃Sn₂S₂, CuBi₂O₄ and VN (to which r²SCAN gives moments), of which divalent Cu's lay 1.5 eV below the measured one, and the others from 0.7 below to 0.4 above, while in ionic oxides without moments most lines were about 1 eV too high."}, "notes": ["A positive shift is a higher binding energy than the reference's. The initial-state part is from the level's depth in the ground state, and the screening part is positive where the hole is screened less well than in the reference. Satellites, vibrations and surfaces are left out.", "The level's depth is from the crystal's own cell, and the screening part from two runs of the supercell with the same settings, with the hole and without. There the hole's atom is a species of its own, and the others may have softer PAW files.", "The reference was calculated at its measured structure.", "The remaining notes are on the crystal's structure and ground state.", "r²SCAN can give a metal moments that are too large, or that the real one lacks, and can choose the wrong order."], "structure": {"cell": {"a": 5.569}, "sites": [["Mn", "2a", 0, 0, 0], ["Ga", "8c", 0.25, 0.25, 0.25]], "relaxed_in": "r²SCAN", "starting_structure": "a calculated one from the Materials Project"}, "values": {"binding_energy_from_the_fermi_level_eV": 1116.42, "binding_energy_shift_eV": 0.02, "initial_state_part_eV": -0.03, "screening_part_eV": 0.05, "counted_from": "the Fermi level", "reference_counted_from": "the Fermi level"}, "ground_state": {"method": "r²SCAN", "program": "our DFT code", "energy_above_hull_meV_per_atom": 0, "magnetic_order": "antiferromagnetic"}, "notes_on_the_results": {"notes": ["The spins were started in the crystal's antiferromagnetic order. The reference, gallium, is calculated with no moments allowed, so any shift includes what the moments themselves do."]}, "run_times": {"this_property": ["VASP, r²SCAN ground state with its core levels, 2 runs: 2.0 min (4 atoms, 2,700 k-points) and 2.9 min (10 atoms, 500 k-points, spin-polarised) on 16 vCPUs (AMD EPYC).", "VASP, r²SCAN ΔSCF core-level binding energy from a ground state and a core-hole run, 2 runs: 2.7 min (32 atoms, 36 k-points) and 11 min (40 atoms, 32 k-points, spin-polarised) on 16 vCPUs.", "Together these used 4.9 vCPU-hours.", "Its runs, timed or not, include those on its reference."]}}